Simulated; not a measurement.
{"formula": "Y3ScO6", "space_group": "Ia-3", "property": "point defect", "of": {"defect": "Ni on Sc's site"}, "method": {"name": "r²SCAN supercell at one k-point, searched from several starting structures in PBEsol, corrected for its size, and set against HSE06's band edges", "program": "VASP 6.6.1, with our DFT code for the band edges and the permittivity, and pydefect 0.10.1 for the correction", "known_error": "Twenty-nine levels of Ti to Cu, nearly all in tetrahedral semiconductors, were 0.2 eV from measured ones on average, but both in gaps of over 3.5 eV were 0.8 too high; formation energies were 0.5 eV off for Schottky and Frenkel pairs, nearly all in halides, and a like calculation of neutral oxygen vacancies was 0.8 eV off."}, "notes": ["The remaining notes are on the crystal's structure and ground state.", "The gap in r²SCAN is typically 20 to 30% too narrow, by our tests."], "caution": "The crystal's structure or ground state is in some doubt; see the notes after the results.", "structure": {"cell": {"a": 10.421}, "sites": [["Y", "24d", 0.2856, 0, 0.25], ["Sc", "8a", 0, 0, 0], ["O", "48e", 0.0921, 0.1357, 0.6277]], "relaxed_in": "r²SCAN", "starting_structure": "an ordered model of a disordered alloy, made by putting other elements into a structure from the Materials Project or the Crystallography Open Database and relaxing it with the learned potential PET-OMat"}, "values": {"host_band_gap_eV": 5.37, "stable_charges": [3, 1, 0, -1, -2, -3], "transition_levels": [{"charges": "+3/+1", "above_valence_band_eV": 0.12, "below_conduction_band_eV": 5.25}, {"charges": "+1/0", "above_valence_band_eV": 1.57, "below_conduction_band_eV": 3.8}, {"charges": "0/-1", "above_valence_band_eV": 1.78, "below_conduction_band_eV": 3.59}, {"charges": "-1/-2", "above_valence_band_eV": 4.63, "below_conduction_band_eV": 0.74}, {"charges": "-2/-3", "above_valence_band_eV": 5.12, "below_conduction_band_eV": 0.25}], "formation_energy_with_fermi_level_at_valence_band_top_eV": {"+3": -0.01, "+2": 0.48, "+1": 0.23, "0": 1.8, "-1": 3.58, "-2": 8.21, "-3": 13.33}, "formation_energy_with_fermi_level_in_mid_gap_eV": 0.9, "growth_for_these_energies": {"favours_the_defect": "most", "chemical_potentials_from_elements_at_0_K_eV": {"Ni": -1.13, "Sc": -7.84}, "in_equilibrium_with": ["the phases into which the crystal would decompose, in its place", "solid Sc₂O₃ from the Materials Project", "solid Y₂O₃ from the Materials Project", "solid YNiO₃ from the Materials Project"]}, "unpaired_electrons": {"+3": null, "+1": 0, "0": 1, "-1": 2, "-2": 1, "-3": 0}, "capture_of_a_carrier": {"charge_before": 0, "captures": "electron", "zero_phonon_line_eV": 3.59, "relaxation_energy_eV": 1.21, "mean_phonon_energy_meV": 59, "huang_rhys_factor": 20.3, "classical_barrier_to_nonradiative_capture_eV": 1.17, "emission_peak_if_radiative_eV": 2.38, "emission_width_at_300_K_eV": 0.7}}, "ground_state": {"method": "r²SCAN", "program": "our DFT code", "energy_above_hull_meV_per_atom": 29, "magnetic_order": "none"}, "notes_on_the_results": {"notes": ["Charges from +3 to −3 were calculated, in a supercell of 80 atoms whose images lie 10.4 Å apart. There, at one mean-value k-point, away from Γ, VASP relaxed 36 defect structures with PBEsol, and then, with r²SCAN, the best at each charge that the defect held. A relaxation stops, often at its first step in the second functional, once it is predicted to gain under 4 meV more in the first or 8 meV in the second, and that gain is counted. One that runs out of steps may have up to 50 meV left. The size correction (after Kumagai and Oba) uses a static permittivity of 14.5.", "Aligned by the mean electrostatic potential, HSE06's valence-band top lies 0.73 eV below r²SCAN's, and its conduction-band bottom 0.30 eV above r²SCAN's, whose gap is 4.34 eV with the supercell's settings. Unless it is said below, a deep level stays put while those edges move, so its depth changes by that edge's shift.", "The level (+3/+1) takes more than one electron at once (negative U), and there the charge +2 lies 0.37 eV higher.", "At a charge of −1, with two unpaired electrons and 87% of the atoms' spin on one Ni, it has 6 O at 2.18 to 2.23 Å, where Sc had 6 O at 2.17 Å. At a charge of −2, with one unpaired electron and 90% of the atoms' spin on one Ni, it has 3 O at 1.98 to 2.01 Å, where Sc had 6 O at 2.17 Å (of which 3 O are now 3.13 to 3.25 Å away), and lies 1.0 Å off the site. At a charge of 0, with one unpaired electron and 74% of the atoms' spin on one Ni, it has 6 O at 2.00 to 2.28 Å, where Sc had 6 O at 2.17 Å. At a charge of +1, it has 6 O at 1.99 Å, where Sc had 6 O at 2.17 Å. At a charge of −3, it has 2 O at 1.87 Å, where Sc had 6 O at 2.17 Å (of which 4 O are now 2.78 to 3.67 Å away), and lies 1.3 Å off the site.", "These energies put the crystal 24 meV per atom above its competing phases of other formulas, which is within the functional's error, so it is taken as level with them, which narrows the chemical potentials' range or fixes them.", "At a charge of 0 the defect can capture an electron from the conduction-band bottom, which frees 3.59 eV. The atoms then move, by 2.2 amu^½ Å in mass-weighted distance, and give 1.21 eV to phonons, so the emission peaks at 2.38 eV. Of that relaxation, 0.33 eV is the correction for the cell's size, mostly for the ions' polarisation beyond it. The motion and its forces are only those within the cell. By the forces that set off that motion, the phonons' mean energy is 59 meV, and so the Huang–Rhys factor is 20. That makes the band 0.63 eV wide at half its height in the cold, and 0.70 eV at 300 K. The two states' parabolas cross 1.2 eV up, which is the classical barrier to capture without light. Any error in HSE06's gap passes into these energies. Stiff modes rule the phonons' mean energy, so the Huang–Rhys factor is a lower bound. This isn't the light of a transition within Ni's own d or f shells, which wasn't calculated. In our tests in GaN, this method's emission peaks were 0.15 to 0.9 eV too low.", "Where Ni has a partly filled d or f shell, its levels are less sure, since r²SCAN misplaces such a shell. At a charge of +3 a state with two unpaired electrons lay lowest in PBEsol, but had some of its charge in a band. So the one that was kept, with no unpaired electrons, may be an excited state, and that charge more stable than it seems. That near the valence-band top, and at so high a charge, (+3/+1) may not lie in the gap at all, given the error of the correction for the cell's size. That near the conduction-band bottom, and at so high a charge, (−2/−3) may not lie in the gap at all, given the error of the correction for the cell's size.", "O₂ is taken as no richer than at 1000 K and 1 bar, and all else is at 0 K. With the Fermi level less than 1.79 eV below the conduction-band bottom its energy is below zero, so it would form until it had pushed the Fermi level back.", "The level (+3/+1) lies inside r²SCAN's own valence band, and would leave the gap if it moved with that edge to HSE06's. The level (−2/−3) lies inside r²SCAN's own conduction band, and would leave the gap if it moved with that edge to HSE06's. By this method, the last hole at a charge of +3 is bound hardly more deeply, if at all, than one that traps itself in the perfect crystal, which gains 0.50 eV with its self-interaction avoided. So it may belong or pass to the host, and that charge may not be stable. The charge 0 is stable by only 0.10 eV, which is within this method's error, so it may not be stable at all. Its structure at a charge of +3 isn't described here, and may differ by bonds that are broken or made. Only the nearest neighbours are listed, so longer bonds may be left out. HSE06 often makes so wide a gap too narrow, by a few tenths of an eV or, in the widest, by over 2 eV, so levels may lie further from one edge or both than is given, and one just inside the true gap may be missed. The edges' error also passes into the formation energies of charged states, and of those with a shallow or localised carrier.", "The remaining notes are on the crystal's structure and ground state.", "The crystal lies 29 meV per atom above another structure of this formula, one built by analogy with a form of Ho₃ScO₆, in space group R-3."]}, "run_times": {"this_property": ["Our DFT code, r²SCAN single point (40 atoms, 3×3×3 k-mesh): 14 s on 4 vCPUs (Intel Xeon).", "Our DFT code, HSE06 single point with band energies (40 atoms, 2×2×2 k-mesh, bands at 1 k-point): 62 s on 16 vCPUs (AMD EPYC).", "Our DFT code, r²SCAN single point with band energies (40 atoms, 32 k-points, bands at 4 k-points): 19 s on 4 vCPUs (Intel Xeon).", "Our DFT code, r²SCAN DFPT Γ-point phonons, permittivity and Born charges with their ground state (40 atoms, 3×3×3 k-mesh, further k-points of its own for the field's response): 97 s on 16 vCPUs (AMD EPYC).", "pydefect, finite-size charge corrections, 42 runs: 2 to 4 s each on 4 vCPUs, summing to 1.8 min.", "Its runs, timed or not, include those on the perfect crystal, and any on an element, but not those behind its hull of competing phases."]}}